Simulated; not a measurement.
{"formula": "La2Mn3Cu9As7", "space_group": "P-6", "property": "orbital make-up of the electronic states", "method": {"name": "r²SCAN, with Löwdin's projections of the states", "program": "our DFT code", "known_error": "In our tests on 61 crystals, our DFT code and VASP agreed within 0.05 eV on a centre and 1 point on a share nine times in ten, but another choice of orbitals often changes a share by 10 to 60% of itself, and typically moves a centre by 0.1 eV, or by 0.3 for an early metal's d and 0.7 for a metal's p."}, "notes": ["Our DFT code projects the states on free atoms' orbitals, made orthogonal by Löwdin's method, and our own script averages over energy, so counts and shares are approximate.", "A shell's centre is the mean energy of the middle 80% of its filled states, over all its element's atoms, and its marks are the means around their 10% and 90% points. Its count includes its share of the bonds, so a formally empty shell has one too.", "Energies are from the Fermi level, and states are counted down to −12 eV, or −17 for La 5d, As 4s and As 4p. A shell may have gaps between its marks, so its centre is a mean and needn't be a level. Weight in a distant band can pull a mark far out, and the centre too.", "Densities of states are of both spins, and are converged to about 5%, except beside narrow peaks and in dips. Those at the Fermi level are averaged over about 0.1 eV, so beside a steep edge they take in its tail.", "The rest of the states lies in shells that aren't named, such as most elements' outer s, or in no orbital, as between the atoms. Most metals' empty p shells aren't projected on, so their neighbours' counts and shares take in part of that weight.", "The d shell of La is wide enough to take in part of the neighbours' states, so its weight in the filled states and at the Fermi level can be too high.", "The f shell of La is empty in the free atom, so its count is mixed in from other states, and its weight in the filled states and at the Fermi level depends much on the projection.", "The remaining notes are on the crystal's structure and ground state.", "r²SCAN can give a metal moments that are too large, or that the real one lacks, and can choose the wrong order."], "caution": "The crystal's structure or ground state is in some doubt; see the notes after the results.", "values": {"filled_shells": {"La 5d": {"electrons_per_atom": 2.2, "centre_eV": null, "lower_mark_eV": null, "upper_mark_eV": -1.1}, "La 4f": {"electrons_per_atom": 0.2, "centre_eV": -2.1, "lower_mark_eV": -5.2, "upper_mark_eV": -0.5}, "Mn 3d": {"electrons_per_atom": 5.5, "centre_eV": -3.76, "lower_mark_eV": -5.3, "upper_mark_eV": -1.8}, "Cu 3d": {"electrons_per_atom": 9.7, "centre_eV": -3.62, "lower_mark_eV": -4.9, "upper_mark_eV": -2.4}, "As 4s": {"electrons_per_atom": 1.6, "centre_eV": -12.12, "lower_mark_eV": -12.9, "upper_mark_eV": -6.9}, "As 4p": {"electrons_per_atom": 4.2, "centre_eV": -4.27, "lower_mark_eV": -6.7, "upper_mark_eV": -1.2}}, "states_at_the_fermi_level_per_eV_per_atom": 0.068, "mean_states_per_eV_per_atom_in_ranges_from_the_fermi_level": {"−1.5 to 0 eV": 0.31, "−0.3 to 0 eV": 0.085, "0 to 0.3 eV": 0.092, "0 to 1.5 eV": 0.47}, "shares_at_the_fermi_level_percent": {"As 4p": 31, "Mn 3d": 24, "Cu 3d": 16, "La 5d": 13, "La 4f": 3, "As 4s": 2, "the rest": 12}, "states_at_the_fermi_level_per_eV_per_atom_of_its_element": {"La 5d": 0.09, "La 4f": 0.023, "Mn 3d": 0.11, "Cu 3d": 0.025, "As 4s": 0.003, "As 4p": 0.063}}, "structure": {"cell": {"a": 9.901, "c": 4.03}, "sites": [["La", "1a", 0, 0, 0], ["La", "1d", "1/3", "2/3", 0.5], ["Mn", "3j", 0.4479, 0.2138, 0], ["Cu", "3j", 0.0819, 0.6974, 0], ["Cu", "3k", 0.0276, 0.2783, 0.5], ["Cu", "3k", 0.508, 0.4574, 0.5], ["As", "1f", "2/3", "1/3", 0.5], ["As", "3j", 0.0806, 0.4441, 0], ["As", "3k", 0.2483, 0.2201, 0.5]], "relaxed_in": "r²SCAN", "starting_structure": "a measured one from the Crystallography Open Database"}, "ground_state": {"method": "r²SCAN", "program": "our DFT code", "energy_above_hull_meV_per_atom": 24, "magnetic_order": "ferrimagnetic", "kind_of_order_is_decided_in_this_method": false}, "notes_on_the_results": {"notes": ["Part of La 5d lies far down, among the s bands, which pull its lower mark down to −10.1 eV, and can pull its centre too, which comes out at −3.85 eV, so neither is given as a value.", "Within 1.5 eV of the Fermi level the density of states, per eV and atom and averaged over about 0.1 eV, is highest (0.99) at the upper end of that range. Within 1.5 eV of the Fermi level it is lowest (0.067) at +0.05 eV.", "The remaining notes are on the crystal's structure and ground state.", "The magnetic order is undecided, since the lowest states are too close to rank with confidence.", "A non-collinear magnetic order, of which none was calculated, is likely to be lower.", "In its magnetic order, a distortion shifts atoms by up to 0.03 Å, which is averaged out in the structure that is given."]}, "run_times": {"this_property": ["Our DFT code, r²SCAN single point with density of states (21 atoms, 144 k-points, 1,024-point k-mesh for the density of states, spin-polarised): 12 min on 16 vCPUs (AMD EPYC)."]}}